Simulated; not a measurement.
{"step": "CNH* → NH* + C*", "face": "Al₃Ta(110)", "about": "Part of a network of reactions for the thermal atomic layer deposition of Al3Ta on itself. The slab was cut from the crystal at rev-vdW-DF2's lattice (a = 3.846, c = 8.550 Å), and is 8.1 Å thick, with its lowest 57% of atoms held and Al outermost. In rev-vdW-DF2 it had the lowest surface energy of 23 endings of 9 low-index faces that aren't polar, each in its smallest cell, at chemical potentials midway between those of the film's equilibria with its two neighbouring solids. In rev-vdW-DF2's tests of this slab with Cl, CO and an adatom, a finer k-mesh than the energies' moved an energy of adsorption by up to 0.01 eV (0.7%), a wider cell (where the site was the same) by 0.01 eV (0.6%), and more held layers by 0.04 eV (2.3%), where the percentages are of those energies' mean size.", "method": "Plane-wave PAW DFT in our DFT code. rev-vdW-DF2 made the structures and vibrations, from starts that learned potentials proposed, and r²SCAN+rVV10, optB88-vdW and RPBE are single points on those structures. optB88-vdW is close kin to rev-vdW-DF2, so their agreement shows little, and RPBE has no dispersion, so it binds large fragments too weakly. A star marks what is adsorbed. Each fragment is alone in its cell on a clean face, where a film that grows is crowded and rough. Energies are electronic, with no zero-point energy unless they say so. The slab is Al66Ta18, with its lowest 48 atoms held, in a cell of 1.40 nm² by 25 Å, with a dipole correction. Its k-mesh is 2×2 shifted for structures and 3×3 for energies, which are extrapolated from a Gaussian smearing of 0.2 eV. Each energy had a search for lower electronic states. rev-vdW-DF2's also tested for a magnet, and the other methods have spin only where it found one. Wavenumbers are with the slab held still, so by the reduced mass the stretch of a bond to one of its atoms is too low, by up to about half where that atom is much the lighter. Reactants and products are each at their lowest found, and apart, from runs that aren't among those timed here. Atoms count as bonded within 1.22 times the sum of their covalent radii plus 0.1 Å, and hollows of different stacking aren't told apart.", "search": "The learned potential PET-MAD began 18 scans and 40 guesses with the bonds half made, and refined the lowest, which it also tried at 24 other places. Another learned potential climbed from 32 copies of the lowest tops. DFT tried 3 of the lowest paths, and a lower one may exist. Moves between sites and conformers are taken to be faster than the step. One calculator jumped between all these structures, which is the likely cause of any warning on its trajectory's energy.", "known_errors": ["Against 15 barriers of small molecules on Ru, Rh, Ir and NiAl, derived from measurements (three are those of functionals that match molecular beams, one of them RPBE), the mean absolute error was 0.41 eV (46% of the mean size) in rev-vdW-DF2, 0.50 (55%) in r²SCAN+rVV10, 0.35 (39%) in optB88-vdW and 0.16 (18%) in RPBE. On average rev-vdW-DF2 put the 7 from the gas 0.56 eV (77%) too low, the 5 splittings on the surface 0.29 eV (31%) too low and the 3 recombinations 0.28 eV (22%) too high. In rev-vdW-DF2, 29 differences between them of over 0.2 eV (0.87 on average) were 58% off, and 86% had the right sign. So rev-vdW-DF2 missed our pass mark (0.2 eV and 25%, with differences under 50% off and 85% right in sign). RPBE met it. Trends between faces are barely tested. No measured case had a halogen, a precursor or a large ligand, or was on Mo or a silicide.", "A random 162 steps were searched again on PET-MAD alone, about three times as hard and from another seed. In rev-vdW-DF2 its top was over 0.1 eV lower (about 14% of a typical barrier) in 24, and that much higher in 11. Only 10 of the lower ones were converged saddles that lead to the products, and those were at most 0.5 eV lower.", "As a test of the program alone, VASP made r²SCAN+rVV10 single points on the same structures for 1099 steps of smaller fragments without spin. Its barriers differed from our DFT code's by a mean 0.004 eV (0.6% of their mean size), and by at most 0.03."], "outcome": "The top is a saddle that was converged on DFT's forces, with a negative curvature along its mode. DFT relaxations from its two sides gave the structures before and after it. Those could stop at 0.05 eV/Å, so either may be a shelf and no true minimum.", "top_above_the_reactants_eV": {"rev-vdW-DF2": 0.8, "r²SCAN+rVV10": 0.82, "optB88-vdW": 0.71, "RPBE": 0.9, "range": "0.19 eV, 24% of their mean size (0.11 eV without RPBE)"}, "reaction_energy_eV": {"rev-vdW-DF2": -0.64, "r²SCAN+rVV10": -0.76, "optB88-vdW": -0.76, "RPBE": -0.47, "range": "0.29 eV, 44% of their mean size (0.12 eV without RPBE)", "signs": "agree"}, "rates": {"about": "By transition-state theory, at kT/h over the highest in free energy of the top and the two sides, with no tunnelling, diffusion or count of equivalent paths. Where two fragments meet, a constant is per site, and is to be multiplied by both coverages. The adsorbate's atoms vibrate harmonically on a rigid slab, with imaginary modes and those under 50 cm⁻¹ raised to that, which understates the entropy of what is loosely bound.", "°C": [200, 300, 400], "forward": {"rev-vdW-DF2_zero_point_change_to_the_top_eV": -0.05, "rev-vdW-DF2_prefactor_over_the_top_at_300_°C_per_s": "3.5e+12", "log10_rate_constant_per_s": {"rev-vdW-DF2": [4.5, 5.9, 6.9], "r²SCAN+rVV10": [4.3, 5.8, 6.8], "optB88-vdW": [5.4, 6.7, 7.6], "RPBE": [3.5, 5.1, 6.2], "range": [1.9, 1.6, 1.4], "range_without_RPBE": [1.1, 0.9, 0.8]}}, "backward": {"rev-vdW-DF2_zero_point_change_to_the_top_eV": -0.05, "rev-vdW-DF2_prefactor_over_the_top_at_300_°C_per_s": "9.9e+12", "log10_rate_constant_per_s": {"rev-vdW-DF2": [-2.0, 0.7, 2.6], "r²SCAN+rVV10": [-3.4, -0.5, 1.5], "optB88-vdW": [-2.3, 0.4, 2.3], "RPBE": [-1.2, 1.4, 3.1], "range": [2.2, 1.9, 1.6], "range_without_RPBE": [1.4, 1.2, 1.1]}}}, "in_rev-vdW-DF2": {"apart": {"CNH*": "C to 3 Al and 1 Ta; N to 1 Al", "C*": "C to 3 Al and 1 Ta", "NH*": "N to 2 Al and 1 Ta"}, "along_the_path": {"before": {"eV_against_the_top_on_the_structures_mesh": -0.74, "parting_C1–N2_Å": 1.45, "bonded": "C to 3 Al and 1 Ta; N to 2 Al"}, "top": {"eV_against_the_top_on_the_structures_mesh": 0.0, "parting_C1–N2_Å": 2.08, "bonded": "C to 3 Al and 1 Ta; N to 2 Al"}, "after": {"eV_against_the_top_on_the_structures_mesh": -1.6, "parting_C1–N2_Å": 3.28, "bonded": "C to 3 Al and 1 Ta; N to 2 Al and 1 Ta"}}, "at_the_top": {"bonds_to_the_slab_Å": {"C1–Al(s)": [1.99, 2.02, 2.35], "C1–Ta(s)": [2.04], "N2–Al(s)": [1.86, 1.92]}, "own_bonds_Å": {"N2–H3": 1.02}, "bader_charge_e": -3.16, "bader_charges_e": {"C1": -1.9, "N2": -1.63, "H3": 0.38}, "work_function_eV": {"clean": 4.01, "with_it": 3.99}, "d_band_centre_of_the_bonded_atoms_when_clean_eV": 0.47, "largest_move_of_a_slab_atom_Å": 0.3, "wavenumbers_cm-1": "412i 308 433 471 502 525 622 787 3435", "structure_Å": "C1 0.00 0.00 0.18; N2 -1.04 -1.50 1.18; H3 -1.03 -1.07 2.10; Ta(s) 1.49 -0.16 -1.20; Al(s) -1.36 -0.05 -1.28; Al(s) 0.17 2.01 0.19; Al(s) 0.29 -2.34 0.18; Al(s) -2.52 -2.15 0.15"}}, "run_times": ["a search for a fragment's poses with the learned potential PET-MAD (87 atoms): 195 s on 16 vCPUs (AMD EPYC).", "a search for a step's saddles with the learned potential PET-MAD (87 atoms): 768 s on 16 vCPUs (AMD EPYC).", "rev-vdW-DF2 search for a saddle and its ends in our DFT code, with the learned potential PET-MAD choosing the steps (87 atoms): 3,251 s on 16 vCPUs (Intel Xeon).", "rev-vdW-DF2 relaxation of a slab in our DFT code (84 atoms): 35 s on 16 vCPUs (AMD EPYC).", "rev-vdW-DF2 single point on a slab in our DFT code, with a search for lower electronic states, 3 runs (84 to 87 atoms): 18 to 312 s each on 16 vCPUs (AMD EPYC, Intel Xeon).", "r²SCAN+rVV10 single point on a slab in our DFT code, with a search for lower electronic states, 2 runs (84 to 87 atoms): 126 to 174 s each on 16 vCPUs (AMD EPYC).", "optB88-vdW single point on a slab in our DFT code, with a search for lower electronic states, 2 runs (84 to 87 atoms): 29 to 48 s each on 16 vCPUs (AMD EPYC).", "RPBE single point on a slab in our DFT code, with a search for lower electronic states, 2 runs (84 to 87 atoms): 28 to 54 s each on 16 vCPUs (AMD EPYC, Intel Xeon).", "searches for saddles and their ends with a learned potential, and not DFT (87 atoms): 8 s on one shared H100.", "rev-vdW-DF2 force constants of an adsorbate by finite differences in our DFT code (87 atoms): 262 s on 16 vCPUs (AMD EPYC)."]}